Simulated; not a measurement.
{"material": "amorphous Ga₄₃In₂₆Zn₁₈Sn₁₃ oxide", "family": "amorphous oxide semiconductors", "design": {"base": "Ga", "second": "In", "second_percent": 26, "third": "Sn", "third_percent": 13, "fourth": "Zn", "fourth_percent": 18}, "nominal_atomic_percent": {"Ga": 17.37, "In": 10.51, "O": 59.6, "Sn": 5.25, "Zn": 7.27}, "method": "One cell of this glass, which learned potentials quenched from the melt and DFT then relaxed. One cell's values scatter about the glass's. Springs kept the hot anions from pairing. So fast a quench leaves more disorder than a real glass has, and the composition may really crystallise or unmix. VASP then calculated the cells in r²SCAN+rVV10 at one k-point, without spin. A cell counts as relaxed if no force is over 0.15 eV/Å. A learned potential proposes how the ions follow a strain or a field, and directions in which it slides are pinned. That can leave one cell's modulus a fifth too high. The moduli are Voigt's averages, an upper bound. Neighbours are counted within 1.32 times the cation's usual distance to its three nearest anions, and their means are over the cations. The mean bond length averages each kind of bond's median. The formation energy is from the elements' crystals and molecules, whose runs had their own cutoff and k-meshes, with no correction. The electrons' responses are plain r²SCAN's. ε∞ is from our DFT code, by perturbation theory on a 3×3×3 mesh, with the cells as VASP had relaxed them. The ions' part of κ is VASP's, with Born charges from a finite field at one k-point. The spectrum is VASP's, of independent electrons on a 3×3×3 mesh, with the empty bands raised by HSE06's shift. Tauc's line is fitted where α is 30,000 to 200,000 per cm, and no gap is given where it ends well below the cells' lowest transitions. The index is at 633 nm, from our DFT code's ε∞, with that spectrum's dispersion.", "check_against_measurements": {"summary": "Against measurements on dense films and bulk glasses of oxides and oxynitrides, this method's mean error, and its root-mean-square error in a change, were: density 1% low and 5% (45 cases); Young's modulus 18% low and 21% (29 cases); index 1% high and 3% (34 cases); dielectric constant κ 3% low and 37% (76 cases); Tauc gap 13% low and 23% (31 cases, and 1 with no value). Over amorphous materials of all sorts, they were 1% high and 2% for 50 bond lengths, and 1% high and 13% for 53 coordination numbers. No formation energy or thermal conductivity was compared. Those cases had ε∞ from VASP's finite field at one k-point, so the index and κ with our DFT code's ε∞ haven't been compared with measurements.", "properties": {"density": {"bar": "met", "least_change_taken_as_resolved": "12%"}, "Young's modulus": {"bar": "missed, with an error in a change of 21% (23% among films), against a bar of 11% and 64% for predicting no change", "least_change_taken_as_resolved": "26%"}, "refractive index": {"bar": "missed, with an error in a change of 4.1% among films, against a bar of 3.5% and 19% for predicting no change", "least_change_taken_as_resolved": "7%"}, "dielectric constant κ": {"bar": "missed, with an error in a change of 37% (45% among films), against a bar of 15% and 90% for predicting no change", "least_change_taken_as_resolved": "57%"}, "mean bond length": {"bar": "missed, with an error in a change of 2.7% among films, against a bar of 2% and 22% for predicting no change", "least_change_taken_as_resolved": "4%"}, "mean coordination number": {"bar": "missed, with an error in a change of 13% (15% among films), against a bar of 10% and 69% for predicting no change", "least_change_taken_as_resolved": "17%"}}}, "atoms_in_the_cell": {"Ga": 17, "In": 11, "O": 59, "Sn": 5, "Zn": 7}, "density_g_per_cm3": 6.076, "youngs_modulus_gpa": 129.497, "mean_coordination": 5.025, "mean_bond_length_angstrom": 2.015, "formation_energy_ev_per_atom": -1.848, "static_dielectric_constant": 12.888, "refractive_index": 2.07, "bulk_modulus_gpa": 118.456, "shear_modulus_gpa": 49.134, "electronic_dielectric_constant": 4.095, "hse06_gap_between_levels_at_gamma_ev": 2.642, "failures": [], "structure_from_the_learned_potential": {"cubic_cell_side_angstrom": 10.697, "positions_angstrom": {"Ga": [[9.329, 2.971, 5.424], [3.5, 8.764, 1.205], [4.509, 8.851, 3.874], [4.744, 2.883, 1.086], [7.724, 8.927, 4.557], [5.735, 7.161, 6.371], [1.27, 2.19, 6.177], [3.419, 0.228, 6.21], [8.357, 10.599, 10.496], [3.548, 6.91, 9.443], [1.349, 4.582, 8.557], [2.12, 1.026, 1.317], [8.77, 1.924, 8.021], [7.631, 9.666, 7.586], [5.18, 0.15, 9.578], [5.699, 4.882, 4.072], [6.016, 1.775, 6.911]], "In": [[9.994, 7.545, 8.76], [0.319, 5.905, 5.732], [8.445, 5.775, 3.993], [2.703, 5.774, 3.578], [6.401, 0.124, 2.055], [7.604, 4.827, 7.232], [1.321, 9.008, 3.621], [2.153, 9.976, 8.969], [9.075, 4.873, 10.222], [9.459, 0.628, 2.806], [3.852, 4.622, 6.755]], "O": [[1.835, 1.168, 10.145], [5.983, 8.415, 4.893], [5.838, 2.299, 2.516], [3.767, 0.361, 8.044], [0.272, 3.941, 9.855], [7.018, 4.923, 2.756], [2.967, 8.148, 8.236], [4.742, 3.611, 4.902], [9.322, 4.117, 1.43], [7.693, 10.493, 3.667], [5.209, 0.846, 5.582], [8.373, 9.031, 9.236], [1.676, 4.75, 2.041], [2.773, 1.605, 5.099], [2.173, 9.998, 1.897], [1.383, 0.36, 6.794], [6.294, 8.356, 7.644], [8.071, 1.296, 1.32], [8.862, 0.275, 6.967], [9.138, 4.853, 5.829], [3.082, 5.228, 8.814], [2.141, 5.011, 5.383], [6.514, 10.253, 0.063], [5.53, 4.41, 0.406], [6.733, 5.833, 5.314], [8.708, 8.62, 6.118], [3.8, 9.833, 10.392], [2.996, 7.814, 3.219], [9.322, 9.733, 1.167], [4.076, 6.591, 5.832], [10.585, 10.353, 4.327], [2.687, 7.309, 0.351], [4.622, 10.597, 3.098], [4.915, 2.993, 7.767], [10.252, 6.732, 10.69], [0.825, 8.026, 5.59], [3.284, 2.263, 2.104], [4.565, 5.516, 2.759], [8.365, 6.226, 8.67], [7.668, 6.77, 0.68], [3.236, 9.392, 5.236], [4.708, 1.905, 10.231], [7.61, 2.686, 6.494], [7.867, 3.534, 8.989], [5.2, 8.26, 2.006], [8.318, 7.703, 3.29], [0.44, 2.93, 4.677], [10.221, 2.591, 7.025], [9.369, 1.135, 9.576], [10.446, 5.483, 3.706], [0.446, 6.002, 7.795], [5.248, 6.988, 10.177], [0.345, 7.699, 2.323], [8.912, 2.649, 3.641], [5.709, 5.525, 7.726], [6.545, 0.508, 8.214], [2.16, 3.192, 7.531], [0.313, 9.204, 8.228], [0.409, 1.806, 1.799]], "Sn": [[9.254, 7.795, 1.491], [10.47, 9.828, 6.337], [0.111, 3.666, 2.777], [5.779, 6.325, 1.318], [4.37, 1.808, 3.925]], "Zn": [[1.187, 6.392, 1.093], [0.089, 2.104, 10.391], [7.721, 3.106, 2.077], [2.679, 7.857, 6.385], [5.764, 4.031, 9.223], [6.921, 7.507, 9.35], [3.289, 2.165, 8.825]]}}, "structure_relaxed_by_dft": {"cubic_cell_side_angstrom": 10.669, "positions_angstrom": {"Ga": [[9.293, 2.956, 5.403], [3.484, 8.722, 1.231], [4.504, 8.816, 3.872], [4.728, 2.881, 1.095], [7.715, 8.895, 4.553], [5.711, 7.141, 6.376], [1.262, 2.188, 6.156], [3.403, 0.219, 6.201], [8.335, 10.58, 10.469], [3.563, 6.884, 9.417], [1.339, 4.563, 8.545], [2.115, 1.022, 1.312], [8.741, 1.932, 8.004], [7.612, 9.655, 7.562], [5.167, 0.138, 9.546], [5.665, 4.892, 4.068], [6.0, 1.776, 6.88]], "In": [[9.961, 7.529, 8.715], [0.311, 5.895, 5.72], [8.437, 5.746, 3.962], [2.675, 5.748, 3.569], [6.37, 0.095, 2.04], [7.573, 4.826, 7.202], [1.319, 8.99, 3.621], [2.153, 9.939, 8.969], [9.027, 4.883, 10.2], [9.427, 0.638, 2.801], [3.833, 4.599, 6.733]], "O": [[1.834, 1.171, 10.111], [5.972, 8.4, 4.907], [5.825, 2.289, 2.524], [3.771, 0.351, 8.037], [0.247, 3.939, 9.841], [6.986, 4.931, 2.738], [2.984, 8.128, 8.207], [4.725, 3.598, 4.895], [9.281, 4.127, 1.434], [7.673, 10.459, 3.649], [5.198, 0.826, 5.557], [8.365, 9.011, 9.207], [1.683, 4.712, 2.015], [2.762, 1.603, 5.081], [2.148, 9.969, 1.9], [1.386, 0.359, 6.782], [6.25, 8.369, 7.638], [8.031, 1.293, 1.297], [8.843, 0.294, 6.919], [9.121, 4.846, 5.808], [3.085, 5.199, 8.798], [2.118, 4.964, 5.374], [6.497, 10.181, 0.055], [5.539, 4.397, 0.411], [6.727, 5.827, 5.298], [8.695, 8.577, 6.128], [3.787, 9.799, 10.388], [2.991, 7.788, 3.189], [9.32, 9.723, 1.169], [4.058, 6.563, 5.773], [10.554, 10.339, 4.326], [2.679, 7.281, 0.343], [4.592, 10.565, 3.088], [4.902, 2.991, 7.741], [10.236, 6.722, 10.645], [0.815, 8.005, 5.577], [3.264, 2.269, 2.117], [4.531, 5.494, 2.737], [8.335, 6.217, 8.625], [7.67, 6.746, 0.67], [3.213, 9.355, 5.219], [4.706, 1.899, 10.21], [7.584, 2.7, 6.455], [7.84, 3.526, 8.964], [5.222, 8.24, 2.018], [8.302, 7.678, 3.274], [0.428, 2.889, 4.637], [10.201, 2.607, 7.017], [9.362, 1.121, 9.537], [10.444, 5.464, 3.689], [0.453, 5.992, 7.778], [5.253, 6.963, 10.164], [0.357, 7.668, 2.323], [8.861, 2.652, 3.617], [5.675, 5.537, 7.702], [6.552, 0.534, 8.199], [2.156, 3.179, 7.516], [0.327, 9.184, 8.217], [0.395, 1.795, 1.783]], "Sn": [[9.247, 7.784, 1.48], [10.449, 9.81, 6.327], [0.108, 3.651, 2.753], [5.785, 6.305, 1.326], [4.36, 1.798, 3.918]], "Zn": [[1.185, 6.352, 1.071], [0.082, 2.105, 10.375], [7.675, 3.103, 2.053], [2.667, 7.818, 6.368], [5.744, 4.007, 9.204], [6.903, 7.509, 9.332], [3.27, 2.158, 8.818]]}}, "run_times": ["r²SCAN response to a field in our DFT code, 4 runs (99 to 102 atoms): 28 to 32 s each on one H100."]}